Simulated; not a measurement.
{"step": "Ti(N(CH3)2)(Cp)* → Ti(N(CH3)2)* + (Cp)*", "abbreviations": {"Cp": "cyclopentadienyl, C5H5"}, "face": "Al₃Ti(110)", "about": "Part of a network of reactions for the thermal atomic layer deposition of Al3Ti on itself. The slab was cut from the crystal at rev-vdW-DF2's lattice (a = 3.833, c = 8.610 Å), and is 8.1 Å thick, with its lowest 57% of atoms held and Al outermost. In rev-vdW-DF2 it had the lowest surface energy of 23 endings of 9 low-index faces that aren't polar, each in its smallest cell, at chemical potentials midway between those of the film's equilibria with its two neighbouring solids. In rev-vdW-DF2's tests of this slab with Cl, CO and an adatom, a finer k-mesh than the energies' moved an energy of adsorption by up to 0.03 eV (1.9%), a wider cell (where the site was the same) by 0.007 eV (0.5%), and more held layers by 0.07 eV (4.5%), where the percentages are of those energies' mean size.", "method": "Plane-wave PAW DFT in our DFT code. rev-vdW-DF2 made the structures and vibrations, from starts that learned potentials proposed, and r²SCAN+rVV10, optB88-vdW and RPBE are single points on those structures. optB88-vdW is close kin to rev-vdW-DF2, so their agreement shows little, and RPBE has no dispersion, so it binds large fragments too weakly. A star marks what is adsorbed. Each fragment is alone in its cell on a clean face, where a film that grows is crowded and rough. Energies are electronic, with no zero-point energy unless they say so. The slab is Al66Ti18, with its lowest 48 atoms held, in a cell of 1.40 nm² by 27.5 Å, with a dipole correction. Its k-mesh is 2×2 shifted for structures and 3×3 shifted for energies, which are extrapolated from a Gaussian smearing of 0.2 eV. Each energy had a search for lower electronic states. rev-vdW-DF2's also tested for a magnet, and the other methods have spin only where it found one. Wavenumbers are with the slab held still, so by the reduced mass the stretch of a bond to one of its atoms is too low, by up to about half where that atom is much the lighter. Reactants and products are each at their lowest found, and apart, from runs that aren't among those timed here. Atoms count as bonded within 1.22 times the sum of their covalent radii plus 0.1 Å, and hollows of different stacking aren't told apart.", "search": "The learned potential PET-MAD began 32 scans, and refined the lowest, which it also tried at 24 other places. Another learned potential climbed from 32 copies of the lowest tops. DFT tried 2 of the lowest paths, and a lower one may exist. Moves between sites and conformers are taken to be faster than the step. One calculator jumped between all these structures, which is the likely cause of any warning on its trajectory's energy.", "known_errors": ["Against 15 barriers of small molecules on Ru, Rh, Ir and NiAl, derived from measurements (three are those of functionals that match molecular beams, one of them RPBE), the mean absolute error was 0.41 eV (46% of the mean size) in rev-vdW-DF2, 0.50 (55%) in r²SCAN+rVV10, 0.35 (39%) in optB88-vdW and 0.16 (18%) in RPBE. On average rev-vdW-DF2 put the 7 from the gas 0.56 eV (77%) too low, the 5 splittings on the surface 0.29 eV (31%) too low and the 3 recombinations 0.28 eV (22%) too high. In rev-vdW-DF2, 29 differences between them of over 0.2 eV (0.87 on average) were 58% off, and 86% had the right sign. So rev-vdW-DF2 missed our pass mark (0.2 eV and 25%, with differences under 50% off and 85% right in sign). RPBE met it. Trends between faces are barely tested. No measured case had a halogen, a precursor or a large ligand, or was on Mo or a silicide.", "In all 26 whole reactions that were checked against tabulated enthalpies (of metal halides, carbonyls and RuO₄), all four methods put the way from the gaseous precursor to the film too far uphill, by a mean 1.6 to 1.9 eV a molecule (47% to 57% of the mean size). Their spread doesn't show this error, and how it's shared among the steps is unknown.", "A random 162 steps were searched again on PET-MAD alone, about three times as hard and from another seed. In rev-vdW-DF2 its top was over 0.1 eV lower (about 14% of a typical barrier) in 24, and that much higher in 11. Only 10 of the lower ones were converged saddles that lead to the products, and those were at most 0.5 eV lower.", "As a test of the program alone, VASP made r²SCAN+rVV10 single points on the same structures for 1099 steps of smaller fragments without spin. Its barriers differed from our DFT code's by a mean 0.004 eV (0.6% of their mean size), and by at most 0.03."], "outcome": "The top is a saddle that was converged on DFT's forces, with a negative curvature along its mode. DFT relaxations from its two sides gave the structures before and after it. Those could stop at 0.05 eV/Å, so either may be a shelf and no true minimum.", "top_above_the_reactants_eV": {"rev-vdW-DF2": 2.28, "r²SCAN+rVV10": 2.38, "optB88-vdW": 2.22, "RPBE": 2.12, "range": "0.26 eV, 12% of their mean size (0.16 eV without RPBE)"}, "reaction_energy_eV": {"rev-vdW-DF2": 1.56, "r²SCAN+rVV10": 1.51, "optB88-vdW": 1.54, "RPBE": 1.36, "range": "0.20 eV, 13% of their mean size (0.05 eV without RPBE)", "signs": "agree"}, "rates": {"about": "By transition-state theory, at kT/h over the highest in free energy of the top and the two sides, with no tunnelling, diffusion or count of equivalent paths. Where two fragments meet, a constant is per site, and is to be multiplied by both coverages. The adsorbate's atoms vibrate harmonically on a rigid slab, with imaginary modes and those under 50 cm⁻¹ raised to that, which understates the entropy of what is loosely bound.", "°C": [200, 300, 400], "forward": {"rev-vdW-DF2_zero_point_change_to_the_top_eV": -0.09, "rev-vdW-DF2_prefactor_over_the_top_at_300_°C_per_s": "2.8e+13", "log10_rate_constant_per_s": {"rev-vdW-DF2": [-10.0, -5.8, -2.9], "r²SCAN+rVV10": [-11.0, -6.7, -3.6], "optB88-vdW": [-9.3, -5.3, -2.4], "RPBE": [-8.3, -4.4, -1.7], "range": [2.7, 2.3, 1.9], "range_without_RPBE": [1.7, 1.4, 1.2]}}, "backward": {"rev-vdW-DF2_zero_point_change_to_the_top_eV": -0.02, "rev-vdW-DF2_prefactor_over_the_top_at_300_°C_per_s": "2.9e+12", "log10_rate_constant_per_s": {"rev-vdW-DF2": [4.9, 6.3, 7.2], "r²SCAN+rVV10": [3.4, 5.0, 6.1], "optB88-vdW": [5.5, 6.7, 7.6], "RPBE": [4.6, 6.0, 7.0], "range": [2.1, 1.7, 1.5], "range_without_RPBE": [2.1, 1.7, 1.5]}}}, "in_rev-vdW-DF2": {"apart": {"Ti(N(CH3)2)(Cp)*": "Ti to 4 Al and 1 Ti; N to 1 Al", "Ti(N(CH3)2)*": "Ti to 4 Al and 1 Ti; N to 1 Al", "(Cp)*": "C to 1 Al (×2)"}, "along_the_path": {"before": {"eV_against_the_top_on_the_structures_mesh": -2.27, "parting_Ti1–C17_Å": 2.37, "bonded": "Ti to 4 Al and 1 Ti; N to 1 Al"}, "top": {"eV_against_the_top_on_the_structures_mesh": 0.0, "parting_Ti1–C17_Å": 3.67, "bonded": "Ti to 5 Al and 1 Ti; N to 1 Al; C to 1 Al"}, "after": {"eV_against_the_top_on_the_structures_mesh": -0.58, "parting_Ti1–C17_Å": 5.09, "bonded": "Ti to 4 Al and 1 Ti; N to 1 Al; C to 1 Al (×2)"}}, "at_the_top": {"bonds_to_the_slab_Å": {"Ti1–Ti(s)": [2.47], "Ti1–Al(s)": [2.72, 2.75, 2.91, 2.97, 3.29], "N6–Al(s)": [2.02], "C17–Al(s)": [2.31]}, "own_bonds_Å": {"Ti1–N6": 2.12, "C2–N6": 1.48, "N6–C7": 1.48, "C11–C13": 1.44, "C13–C15": 1.4, "C15–C17": 1.44, "C11–C19": 1.38, "C17–C19": 1.45}, "bader_charge_e": -0.71, "bader_charges_e": {"Ti1": 0.77, "C2": 0.3, "N6": -1.36, "C7": 0.28, "C11": -0.06, "C13": -0.18, "C15": -0.06, "C17": -0.39, "C19": -0.08}, "work_function_eV": {"clean": 4.3, "with_it": 3.8}, "d_band_centre_of_the_bonded_atoms_when_clean_eV": 1.23, "moment_of_the_cell_μB": 1.07, "largest_move_of_a_slab_atom_Å": 0.42, "wavenumbers_cm-1": "38i 60 77 78 98 100 119 125 145 174 185 204 215 225 228 276 364 471 581 582 676 682 722 803 810 831 852 881 968 993 1022 1034 1050 1064 1093 1101 1118 1201 1230 1303 1349 1381 1389 1406 1414 1430 1436 1449 1452 2867 2881 2915 2933 2963 2980 3040 3072 3096 3115 3127", "structure_Å": "Ti1 0.00 0.00 1.11; C2 -0.74 -2.48 2.94; H3 -0.39 -2.06 3.90; H4 -1.53 -3.23 3.16; H5 0.11 -3.01 2.46; N6 -1.25 -1.43 2.05; C7 -2.39 -0.75 2.71; H8 -2.79 0.05 2.07; H9 -3.22 -1.46 2.91; H10 -2.08 -0.31 3.67; C11 -0.19 4.97 2.73; H12 -1.08 5.58 2.84; C13 1.16 5.46 2.58; H14 1.47 6.49 2.72; C15 2.02 4.35 2.50; H16 3.10 4.39 2.43; C17 1.22 3.16 2.52; H18 1.62 2.21 2.90; C19 -0.15 3.59 2.72; H20 -1.01 2.93 2.85; Ti(s) -0.15 0.11 -1.35; Al(s) 2.55 0.20 -0.97; Al(s) -1.53 -2.07 0.16; Al(s) 1.31 2.54 0.30; Al(s) 1.28 -2.10 -0.05; Al(s) -1.46 2.25 -0.02"}}, "doubts": ["Some of these results are doubtful; see the notes after them."], "notes_on_the_results": {"doubts": ["Ti(N(CH3)2)* had the program's warning on its electronic state: unconfirmed state.", "The top had the program's warning on its electronic state: unconfirmed state."]}, "run_times": ["a search for a fragment's poses with the learned potential PET-MAD (104 atoms): 860 s on 16 vCPUs (AMD EPYC).", "a search for a step's saddles with the learned potential PET-MAD (104 atoms): 2,029 s on 16 vCPUs (AMD EPYC).", "rev-vdW-DF2 search for a saddle and its ends in our DFT code, with the learned potential PET-MAD choosing the steps, 2 runs (104 atoms): 1,746 to 1,851 s each on 16 vCPUs (AMD EPYC, Intel Xeon).", "rev-vdW-DF2 relaxation of a slab in our DFT code (84 atoms): 22 s on 16 vCPUs (AMD EPYC).", "rev-vdW-DF2 single point on a slab in our DFT code, with a search for lower electronic states, 2 runs (84 atoms): 15 to 220 s each on 16 vCPUs (AMD EPYC).", "r²SCAN+rVV10 single point on a slab in our DFT code, with a search for lower electronic states (84 atoms): 85 s on 16 vCPUs (AMD EPYC).", "optB88-vdW single point on a slab in our DFT code, with a search for lower electronic states (84 atoms): 29 s on 16 vCPUs (AMD EPYC).", "RPBE single point on a slab in our DFT code, with a search for lower electronic states (84 atoms): 21 s on 16 vCPUs (AMD EPYC).", "searches for saddles and their ends with a learned potential, and not DFT (104 atoms): 33 s on one shared H100.", "rev-vdW-DF2 single point on a slab in our DFT code, with a search for lower electronic states (104 atoms): 229 s on 32 vCPUs (Intel Xeon).", "r²SCAN+rVV10 single point on a slab in our DFT code, with a search for lower electronic states (104 atoms): 2,684 s on 32 vCPUs (Intel Xeon).", "optB88-vdW single point on a slab in our DFT code, with a search for lower electronic states (104 atoms): 226 s on 32 vCPUs (Intel Xeon).", "RPBE single point on a slab in our DFT code, with a search for lower electronic states (104 atoms): 154 s on 32 vCPUs (Intel Xeon).", "rev-vdW-DF2 force constants of an adsorbate by finite differences in our DFT code, 4 runs (104 atoms): 615 to 1,106 s each on 16 vCPUs (AMD EPYC, Intel Xeon)."]}